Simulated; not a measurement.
{"formula": "V2Mn3Si", "space_group": "Cmmm", "property": "Bader charges", "method": {"name": "r²SCAN, with Bader's analysis of the density", "program": "our DFT code", "known_error": "In our tests on over 100 crystals, our DFT code's and VASP's mean charges of an element differed by 0.01 e in the median, and by about 0.3 e at most, in perchlorates, where our DFT code's match a calculation with all the electrons."}, "notes": ["Sites are numbered by element in the order of the structure's list, and are given only where an element's atoms differ by 0.05 e or more.", "A Bader charge is not an oxidation state: in a salt it's usually smaller, and in an alloy it also counts how the atoms share the space.", "Our own script averages the atoms' charges, and gives any maximum of the density on a bond between two like atoms of a non-metal or metalloid to those atoms.", "Electrons between the atoms, as in an electride, count as an atom's unless the density has a maximum there.", "The remaining notes are on the crystal's structure and ground state.", "r²SCAN can give a metal moments that are too large, or that the real one lacks, and can choose the wrong order.", "r²SCAN's large moments on V or Mn made several metals' volumes over 5% too large in our tests."], "structure": {"cell": {"a": 4.094, "b": 12.367, "c": 3.146}, "sites": [["V", "4i", 0, 0.3385, 0], ["Mn", "2c", 0.5, 0, 0.5], ["Mn", "4j", 0, 0.1666, 0.5], ["Si", "2a", 0, 0, 0]], "relaxed_in": "r²SCAN", "starting_structure": "a calculated one from the Alexandria database"}, "values": {"mean_charges_e": {"V": 0.65, "Mn": -0.14, "Si": -0.86}, "charges_of_unlike_sites_e": {"Mn1": 0.02, "Mn2": -0.22}, "mean_basin_volumes_Å3": {"V": 11.5, "Mn": 13.4, "Si": 16.6}}, "ground_state": {"method": "r²SCAN", "program": "our DFT code", "energy_above_hull_meV_per_atom": 38, "magnetic_order": "ferrimagnetic"}, "run_times": {"this_property": ["Our DFT code, r²SCAN single point with Bader charges (6 atoms, 1,080 k-points, spin-polarised): 63 s on 4 vCPUs (AMD EPYC)."]}}